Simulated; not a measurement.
{"material": "amorphous Si₇₄Al₁₈Zr₈ oxynitride with 74% N", "family": "silicate glasses and oxynitrides", "design": {"base": "Si", "second": "Zr", "second_percent": 8, "third": "Al", "third_percent": 18, "fourth": null, "fourth_percent": 0, "nitrogen": 74}, "nominal_atomic_percent": {"Al": 7.52, "N": 43.09, "O": 15.14, "Si": 30.91, "Zr": 3.34}, "method": "One cell of this glass, which learned potentials quenched from the melt and DFT then relaxed. One cell's values scatter about the glass's. Springs kept the hot anions from pairing. So fast a quench leaves more disorder than a real glass has, and the composition may really crystallise or unmix. VASP then calculated the cells in r²SCAN+rVV10 at one k-point, without spin. A cell counts as relaxed if no force is over 0.15 eV/Å. A learned potential proposes how the ions follow a strain or a field, and directions in which it slides are pinned. That can leave one cell's modulus a fifth too high. The moduli are Voigt's averages, an upper bound. Neighbours are counted within 1.32 times the cation's usual distance to its three nearest anions, and their means are over the cations. The mean bond length averages each kind of bond's median. The formation energy is from the elements' crystals and molecules, whose runs had their own cutoff and k-meshes, with no correction. The electrons' responses are plain r²SCAN's. The spectrum is of independent electrons on a finer mesh, with the empty bands raised by HSE06's shift. Tauc's line is fitted where α is 30,000 to 200,000 per cm, and no gap is given where it ends well below the cells' lowest transitions. The index is at 633 nm, from ε∞ in a finite field, with that spectrum's dispersion.", "check_against_measurements": {"summary": "Against measurements on dense films and bulk glasses of oxides and oxynitrides, this method's mean error, and its root-mean-square error in a change, were: density 1% low and 5% (45 cases); Young's modulus 18% low and 21% (29 cases); index 1% high and 3% (34 cases); dielectric constant κ 3% low and 37% (76 cases); Tauc gap 13% low and 23% (31 cases, and 1 with no value). Over amorphous materials of all sorts, they were 1% high and 2% for 50 bond lengths, and 1% high and 13% for 53 coordination numbers. No formation energy or thermal conductivity was compared.", "properties": {"density": {"bar": "met", "least_change_taken_as_resolved": "12%"}, "Young's modulus": {"bar": "missed, with an error in a change of 21% (23% among films), against a bar of 11% and 64% for predicting no change", "least_change_taken_as_resolved": "26%"}, "refractive index": {"bar": "missed, with an error in a change of 4.1% among films, against a bar of 3.5% and 19% for predicting no change", "least_change_taken_as_resolved": "7%"}, "dielectric constant κ": {"bar": "missed, with an error in a change of 37% (45% among films), against a bar of 15% and 90% for predicting no change", "least_change_taken_as_resolved": "45%"}, "Tauc gap": {"bar": "missed, with an error in a change of 23%, against a bar of 9% and 39% for predicting no change", "least_change_taken_as_resolved": "26%"}, "mean bond length": {"bar": "missed, with an error in a change of 2.7% among films, against a bar of 2% and 22% for predicting no change", "least_change_taken_as_resolved": "4%"}, "mean coordination number": {"bar": "missed, with an error in a change of 13% (15% among films), against a bar of 10% and 69% for predicting no change", "least_change_taken_as_resolved": "17%"}}}, "atoms_in_the_cell": {"Al": 8, "N": 44, "O": 16, "Si": 32, "Zr": 3}, "density_g_per_cm3": 3.19, "youngs_modulus_gpa": 195.369, "mean_coordination": 4.093, "mean_bond_length_angstrom": 1.782, "formation_energy_ev_per_atom": -1.62, "static_dielectric_constant": 8.989, "refractive_index": 1.992, "tauc_gap_ev": 3.696, "bulk_modulus_gpa": 143.747, "shear_modulus_gpa": 76.707, "electronic_dielectric_constant": 3.845, "hse06_gap_between_levels_at_gamma_ev": 3.823, "failures": [], "structure_from_the_learned_potential": {"cubic_cell_side_angstrom": 10.574, "positions_angstrom": {"Al": [[2.505, 1.483, 1.36], [7.106, 6.378, 8.852], [5.907, 4.338, 1.146], [8.369, 4.528, 10.529], [9.601, 4.34, 2.74], [1.452, 5.811, 1.147], [5.074, 6.483, 6.697], [7.542, 2.313, 9.372]], "N": [[8.927, 1.646, 6.423], [7.176, 1.472, 2.695], [9.492, 3.695, 1.036], [9.415, 6.156, 2.858], [0.975, 4.314, 2.356], [9.406, 2.346, 9.312], [0.869, 0.536, 6.21], [3.182, 10.286, 1.481], [8.243, 7.863, 0.871], [6.535, 1.93, 5.055], [0.839, 1.667, 0.597], [5.983, 4.131, 3.067], [0.932, 6.388, 5.004], [8.627, 3.569, 4.138], [6.676, 3.919, 9.994], [0.48, 2.43, 4.349], [3.775, 2.155, 0.209], [1.982, 8.462, 7.896], [9.855, 8.546, 3.519], [6.604, 2.621, 7.795], [9.223, 9.444, 6.232], [3.331, 7.451, 0.893], [1.656, 4.222, 10.351], [4.269, 8.524, 3.311], [3.745, 5.982, 3.591], [6.282, 9.593, 1.491], [0.818, 5.897, 7.946], [7.335, 7.823, 7.626], [4.268, 4.956, 0.534], [3.809, 9.53, 9.674], [4.687, 0.505, 3.746], [5.93, 7.079, 10.177], [1.459, 7.245, 2.521], [10.404, 0.028, 8.651], [1.102, 9.149, 10.517], [6.787, 1.26, 0.011], [2.186, 0.114, 3.973], [9.156, 0.042, 0.803], [7.108, 9.612, 4.13], [2.884, 2.478, 2.945], [8.798, 5.622, 9.123], [6.47, 6.997, 2.935], [3.267, 6.343, 6.448], [10.229, 4.079, 6.454]], "O": [[9.964, 8.024, 8.527], [6.717, 0.034, 7.089], [3.224, 2.0, 5.723], [4.122, 3.751, 8.713], [3.43, 6.509, 9.025], [0.277, 6.641, 0.079], [7.454, 5.335, 1.269], [6.578, 9.506, 9.472], [5.917, 5.428, 7.888], [2.314, 4.235, 4.914], [4.878, 8.587, 7.404], [3.342, 0.211, 7.417], [5.848, 5.914, 5.29], [1.773, 2.355, 7.944], [9.698, 0.355, 4.09], [9.295, 6.677, 6.307]], "Si": [[5.736, 3.869, 8.528], [0.683, 0.733, 4.499], [7.104, 2.958, 3.712], [7.961, 6.649, 2.094], [2.632, 5.808, 4.956], [8.898, 8.028, 7.072], [4.333, 6.517, 10.416], [10.229, 6.45, 9.179], [0.029, 5.703, 6.314], [7.559, 0.551, 1.295], [3.5, 10.0, 3.132], [8.893, 9.547, 4.48], [0.552, 3.334, 0.884], [2.355, 6.745, 7.826], [3.216, 7.291, 2.631], [1.692, 3.43, 3.643], [5.518, 5.671, 3.739], [3.478, 9.331, 8.065], [6.037, 8.652, 3.037], [3.403, 3.717, 10.229], [6.41, 9.22, 7.864], [0.111, 7.057, 3.62], [2.761, 9.055, 0.345], [0.7, 9.153, 8.883], [9.935, 0.338, 6.972], [6.746, 8.458, 0.215], [3.385, 1.49, 4.209], [6.37, 0.629, 3.963], [2.278, 1.292, 6.846], [10.111, 0.999, 10.205], [9.653, 2.907, 5.337], [7.156, 1.603, 6.59]], "Zr": [[4.916, 0.46, 0.116], [0.301, 3.534, 8.396], [10.05, 8.762, 1.362]]}}, "structure_relaxed_by_dft": {"cubic_cell_side_angstrom": 10.558, "positions_angstrom": {"Al": [[2.501, 1.476, 1.36], [7.095, 6.352, 8.84], [5.899, 4.343, 1.151], [8.356, 4.507, 10.516], [9.583, 4.342, 2.747], [1.467, 5.814, 1.138], [5.074, 6.507, 6.696], [7.519, 2.31, 9.353]], "N": [[8.898, 1.638, 6.415], [7.154, 1.478, 2.685], [9.467, 3.682, 1.055], [9.397, 6.154, 2.87], [0.97, 4.326, 2.358], [9.379, 2.361, 9.306], [0.869, 0.537, 6.204], [3.176, 10.268, 1.478], [8.235, 7.858, 0.878], [6.519, 1.934, 5.045], [0.837, 1.671, 0.6], [5.978, 4.136, 3.062], [0.939, 6.372, 4.995], [8.611, 3.569, 4.138], [6.656, 3.912, 9.984], [0.48, 2.429, 4.345], [3.765, 2.15, 0.205], [1.973, 8.449, 7.88], [9.858, 8.552, 3.515], [6.574, 2.612, 7.781], [9.212, 9.426, 6.226], [3.325, 7.439, 0.887], [1.646, 4.226, 10.336], [4.268, 8.509, 3.3], [3.743, 5.974, 3.586], [6.281, 9.585, 1.488], [0.818, 5.884, 7.934], [7.32, 7.79, 7.598], [4.256, 4.945, 0.537], [3.809, 9.52, 9.646], [4.674, 0.5, 3.757], [5.923, 7.069, 10.162], [1.459, 7.253, 2.515], [10.369, 0.027, 8.646], [1.103, 9.133, 10.502], [6.775, 1.236, 10.544], [2.181, 0.117, 3.962], [9.147, 0.041, 0.812], [7.095, 9.6, 4.118], [2.877, 2.476, 2.933], [8.784, 5.604, 9.112], [6.455, 6.989, 2.917], [3.269, 6.334, 6.438], [10.22, 4.061, 6.459]], "O": [[9.942, 8.005, 8.509], [6.69, 0.028, 7.072], [3.22, 2.004, 5.715], [4.099, 3.749, 8.697], [3.424, 6.5, 9.014], [0.277, 6.633, 0.076], [7.455, 5.324, 1.268], [6.588, 9.475, 9.444], [5.897, 5.419, 7.878], [2.314, 4.224, 4.909], [4.874, 8.538, 7.381], [3.365, 0.192, 7.372], [5.851, 5.932, 5.29], [1.786, 2.319, 7.967], [9.674, 0.363, 4.097], [9.283, 6.656, 6.291]], "Si": [[5.715, 3.861, 8.514], [0.678, 0.733, 4.493], [7.09, 2.96, 3.707], [7.954, 6.639, 2.093], [2.637, 5.796, 4.951], [8.884, 8.007, 7.054], [4.328, 6.503, 10.401], [10.212, 6.433, 9.164], [0.034, 5.686, 6.301], [7.544, 0.553, 1.29], [3.494, 9.979, 3.131], [8.877, 9.534, 4.474], [0.542, 3.337, 0.886], [2.353, 6.733, 7.81], [3.215, 7.279, 2.626], [1.688, 3.43, 3.632], [5.517, 5.674, 3.741], [3.474, 9.303, 8.04], [6.026, 8.641, 3.031], [3.388, 3.715, 10.217], [6.408, 9.19, 7.839], [0.117, 7.054, 3.619], [2.764, 9.041, 0.335], [0.694, 9.144, 8.867], [9.916, 0.338, 6.965], [6.741, 8.446, 0.215], [3.379, 1.495, 4.2], [6.355, 0.633, 3.957], [2.284, 1.277, 6.835], [10.085, 1.009, 10.197], [9.632, 2.899, 5.334], [7.132, 1.6, 6.578]], "Zr": [[4.903, 0.473, 0.103], [0.316, 3.516, 8.393], [10.051, 8.749, 1.357]]}}, "run_times": ["melt and quench on the learned potential PET-MAD-S 1.6 (with VASP's single points, to correct its pressure), 6 runs (98 to 103 atoms): 4,735 to 6,221 s each on 4 vCPUs (AMD EPYC).", "r²SCAN+rVV10 relaxation in VASP, 6 runs (98 to 103 atoms): 179 to 377 s each on 16 vCPUs (AMD EPYC, Intel Xeon).", "r²SCAN response to a field in VASP, 4 runs (98 to 103 atoms): 881 to 1,538 s each on 16 vCPUs (AMD EPYC).", "r²SCAN+rVV10 force constants in VASP, 4 runs (98 to 103 atoms): 222 to 650 s each on 16 vCPUs (AMD EPYC, Intel Xeon).", "r²SCAN+rVV10 elastic constants in VASP, 6 runs (98 to 103 atoms): 608 to 853 s each on 16 vCPUs (AMD EPYC, Intel Xeon).", "HSE06 levels in VASP, 4 runs (98 to 103 atoms): 86 to 134 s each on 16 vCPUs (AMD EPYC, Intel Xeon).", "r²SCAN optical spectrum in VASP, 4 runs (98 to 103 atoms): 488 to 581 s each on 16 vCPUs (AMD EPYC, Intel Xeon)."]}